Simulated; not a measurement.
{"material": "amorphous Al₀.₆Sr₀.₄O₁.₃ on InAs", "family": "amorphous insulators on silicon, germanium and other cubic channels", "design": {"channel": "InAs", "host": "Al", "guest": "Sr", "share": 0.4, "nitrogen": 0}, "what": "one periodic stack of amorphous Al₀.₆Sr₀.₄O₁.₃ and InAs(001), with two interfaces", "formula": "Al44In48Sr29As40O107", "method": "A stack is periodic, with two abrupt interfaces on InAs(001), and has no native oxide, interlayer, hydrogen or fixed charge. Both of the channel's faces end in In. The insulator has just enough extra anions to take the electrons of the faces' cut bonds. The insulator was melted and quenched between the faces by the learned potential PET-MAD, with every mass set to 25 u, under restraints that keep the channel whole, its back bonds free of anions, the anions apart and the film unpolarised. Then r²SCAN relaxed it for up to about eight steps at one k-point, with the channel's inner planes held, and lined up the two sides by the potentials at their atoms. The insulator's edges are medians over 6 cells of the glass alone, which PET-MAD quenched and r²SCAN relaxed. They are from PBE0 with 1/ε∞ of exact exchange, in one snapshot of PET-MAD's zero-point and 300 K vibrations. The channel's edges are HSE06's at r²SCAN's lattice, with the valence edge raised as spin–orbit coupling raises r²SCAN's. The code is our DFT code, but for the channel's lattice and spin–orbit shift and the glass's ε∞, which are VASP's.", "check_against_measurements": {"summary": "This method failed its check, against internal photoemission from one group on 12 channels and photoemission from seven groups on silicon. Between channels, a change in the insulator's conduction edge over the channel's valence edge was 0.68 eV off (root mean square), where 0.5 was allowed and predicting no change gives 0.70. A change of insulator was 0.69 eV off for electrons, against 0.64, and 0.87 for holes, against 0.92. Without silica, both were about twice as far off as predicting no change. Against internal photoemission, the conduction edges of insulators other than silica lay 0.5 eV too low on silicon, on average, and 0.5 eV too high on germanium. Barriers for holes were 0.7 eV too high on average, and Al₂O₃'s and HfO₂'s on silicon 0.9 to 2.3 eV too high. Nine of the alloy channels weren't compared, SiGe among them. The channel's gap, which the barrier for electrons subtracts, is unchecked, as are the density, the permittivity and the bonds.", "properties": {}}, "caveats": ["The potential feels no long-range field, and it sets where the ions near the interface end up, and so the interface's dipole. Melting eight pairs again in r²SCAN moved their mean barriers by up to 0.7 eV, and the standard errors leave that out.", "A stack has a gap if r²SCAN gives it over 0.3 eV at its one k-point. The others are averaged in, and the mean is unsound if they are the majority.", "By our own rule, a cell is partly crystallised if its cations' strongest Bragg peak is over half a perfect crystal's. Glassy ones have 0.15 to 0.4 of it, and some lie between.", "The hybrid's gaps of these glasses can miss those of real films by about 2 eV either way. Silica's is 9.9 eV against a measured 8.9 (Afanas'ev and Stesmans, 2000)."], "against_photoemission": "This very pair wasn't compared. In the check's Al₂O₃ on InAs, the insulator's conduction edge over the channel's valence edge is 0.26 eV above one group's measured value, and the barrier for holes is 0.80 eV above what follows from that group's gap of the insulator. This design may miss by another amount.", "this_stack": {"electron_barrier_ev": 3.772, "hole_barrier_ev": 2.15, "r2scan_gap_at_one_k_point_ev": 1.194}, "mean_of_all_stacks": {"electron_barrier_ev": 3.319, "hole_barrier_ev": 2.602, "percent_with_a_gap": 100.0}, "partly_crystallised": false, "strongest_bragg_peak_of_the_cations": 0.123, "mean_atom_of_the_channel_faces": {"bonds_to_insulator_anions": 2.188, "bonds_to_insulator_cations": 0.438, "bonds_along_the_face": 0.0, "share_with_under_four_bonds": 0.062}, "largest_force_left_ev_angstrom": 0.075, "quench_ps": 13.8, "structure_from_learned_potential": {"lattice_angstrom": [[12.219, 0.0, 0.0], [0.0, 12.219, 0.0], [0.0, 0.0, 36.192]], "sites_fractional": [["In", 0.9868, 0.0044, 0.4215], ["In", 0.2046, 0.2319, 0.4231], ["In", 0.9961, 0.5217, 0.4159], ["In", 0.2425, 0.7206, 0.4101], ["In", 0.5234, 0.0821, 0.4257], ["In", 0.7774, 0.2837, 0.4236], ["In", 0.5547, 0.5635, 0.4284], ["In", 0.76, 0.7806, 0.422], ["As", 0.1227, 0.3836, 0.3798], ["As", 0.3648, 0.1422, 0.3811], ["As", 0.129, 0.883, 0.3808], ["As", 0.3964, 0.6178, 0.3775], ["As", 0.6343, 0.3996, 0.3844], ["As", 0.8725, 0.1362, 0.3801], ["As", 0.619, 0.9066, 0.3858], ["As", 0.8701, 0.6471, 0.3772], ["In", 0.0028, 0.2536, 0.3371], ["In", 0.2561, 0.0037, 0.3375], ["In", 0.007, 0.7595, 0.3367], ["In", 0.2566, 0.5007, 0.3368], ["In", 0.5058, 0.2644, 0.3401], ["In", 0.7496, 0.0048, 0.3381], ["In", 0.5077, 0.7633, 0.3387], ["In", 0.7544, 0.5067, 0.3371], ["As", 0.125, 0.125, 0.2954], ["As", 0.375, 0.375, 0.2954], ["As", 0.125, 0.625, 0.2954], ["As", 0.375, 0.875, 0.2954], ["As", 0.625, 0.125, 0.2954], ["As", 0.875, 0.375, 0.2954], ["As", 0.625, 0.625, 0.2954], ["As", 0.875, 0.875, 0.2954], ["In", 0.0, 0.0, 0.2532], ["In", 0.25, 0.25, 0.2532], ["In", 0.0, 0.5, 0.2532], ["In", 0.25, 0.75, 0.2532], ["In", 0.5, 0.0, 0.2532], ["In", 0.75, 0.25, 0.2532], ["In", 0.5, 0.5, 0.2532], ["In", 0.75, 0.75, 0.2532], ["As", 0.125, 0.375, 0.211], ["As", 0.375, 0.125, 0.211], ["As", 0.125, 0.875, 0.211], ["As", 0.375, 0.625, 0.211], ["As", 0.625, 0.375, 0.211], ["As", 0.875, 0.125, 0.211], ["As", 0.625, 0.875, 0.211], ["As", 0.875, 0.625, 0.211], ["In", 0.0, 0.25, 0.1688], ["In", 0.25, 0.0, 0.1688], ["In", 0.0, 0.75, 0.1688], ["In", 0.25, 0.5, 0.1688], ["In", 0.5, 0.25, 0.1688], ["In", 0.75, 0.0, 0.1688], ["In", 0.5, 0.75, 0.1688], ["In", 0.75, 0.5, 0.1688], ["As", 0.125, 0.125, 0.1266], ["As", 0.375, 0.375, 0.1266], ["As", 0.125, 0.625, 0.1266], ["As", 0.375, 0.875, 0.1266], ["As", 0.625, 0.125, 0.1266], ["As", 0.875, 0.375, 0.1266], ["As", 0.625, 0.625, 0.1266], ["As", 0.875, 0.875, 0.1266], ["In", 0.9968, 0.0065, 0.0841], ["In", 0.2418, 0.2549, 0.0866], ["In", 0.9922, 0.5112, 0.0838], ["In", 0.2492, 0.7473, 0.0848], ["In", 0.5073, 0.9905, 0.0872], ["In", 0.7494, 0.254, 0.0842], ["In", 0.5057, 0.5013, 0.0853], ["In", 0.7525, 0.7428, 0.0827], ["As", 0.1317, 0.3905, 0.0449], ["As", 0.3663, 0.1116, 0.0509], ["As", 0.1096, 0.8652, 0.0424], ["As", 0.3855, 0.6284, 0.0423], ["As", 0.6305, 0.3832, 0.041], ["As", 0.8837, 0.1425, 0.0406], ["As", 0.6196, 0.8685, 0.0418], ["As", 0.8573, 0.6079, 0.0374], ["In", 0.0074, 0.2821, 0.9993], ["In", 0.2759, 0.9593, 0.0129], ["In", 0.9572, 0.7615, 0.001], ["In", 0.2963, 0.4669, 0.0056], ["In", 0.4969, 0.2385, 0.0151], ["In", 0.7402, 0.0147, 0.009], ["In", 0.4888, 0.7587, 0.9952], ["In", 0.7675, 0.4393, 0.984], ["Sr", 0.9945, 0.5037, 0.9115], ["Sr", 0.2194, 0.9188, 0.839], ["O", 0.3227, 0.5596, 0.7895], ["O", 0.2599, 0.9798, 0.7429], ["O", 0.0163, 0.1102, 0.6849], ["O", 0.2153, 0.0922, 0.5062], ["O", 0.9728, 0.0066, 0.4987], ["O", 0.7856, 0.5304, 0.7366], ["O", 0.8434, 0.8826, 0.9864], ["O", 0.3873, 0.3522, 0.6092], ["Al", 0.1943, 0.6721, 0.7055], ["O", 0.3912, 0.8809, 0.8727], ["O", 0.9174, 0.6995, 0.7423], ["Al", 0.9974, 0.7758, 0.6212], ["Al", 0.7198, 0.1633, 0.6463], ["Sr", 0.2304, 0.1017, 0.5778], ["O", 0.2485, 0.3496, 0.8339], ["O", 0.648, 0.6881, 0.4515], ["Al", 0.8734, 0.3984, 0.4908], ["Sr", 0.6136, 0.4223, 0.9044], ["O", 0.3602, 0.8663, 0.9753], ["Sr", 0.2952, 0.9181, 0.488], ["Al", 0.3833, 0.3719, 0.8472], ["Al", 0.2875, 0.4694, 0.9138], ["O", 0.9378, 0.9261, 0.917], ["Al", 0.1498, 0.1387, 0.6709], ["Al", 0.6539, 0.2402, 0.4925], ["O", 0.1274, 0.1947, 0.9703], ["Al", 0.9741, 0.7548, 0.703], ["Al", 0.4339, 0.903, 0.5613], ["O", 0.1041, 0.8364, 0.4793], ["O", 0.7955, 0.2747, 0.4868], ["O", 0.4906, 0.9271, 0.7263], ["Sr", 0.9849, 0.7604, 0.8034], ["Al", 0.8027, 0.7354, 0.8752], ["Al", 0.6659, 0.4726, 0.7508], ["O", 0.1092, 0.4395, 0.6509], ["O", 0.4339, 0.09, 0.4754], ["Sr", 0.4115, 0.513, 0.6476], ["O", 0.0638, 0.6409, 0.6864], ["O", 0.1006, 0.9108, 0.7852], ["O", 0.9874, 0.435, 0.7371], ["Al", 0.8321, 0.8033, 0.5559], ["Al", 0.8457, 0.3956, 0.6139], ["Sr", 0.6034, 0.7562, 0.5179], ["O", 0.4042, 0.9926, 0.801], ["O", 0.9591, 0.5576, 0.7999], ["Al", 0.3099, 0.4289, 0.5777], ["Al", 0.1235, 0.2707, 0.8392], ["O", 0.6069, 0.1282, 0.9926], ["O", 0.8124, 0.5013, 0.5161], ["O", 0.5818, 0.3432, 0.5137], ["Al", 0.5066, 0.4646, 0.5142], ["Al", 0.107, 0.343, 0.6162], ["Sr", 0.4697, 0.9758, 0.9241], ["Sr", 0.626, 0.0643, 0.7402], ["O", 0.5878, 0.5608, 0.537], ["Sr", 0.4483, 0.7351, 0.7071], ["O", 0.7353, 0.8955, 0.5409], ["O", 0.0798, 0.1339, 0.448], ["O", 0.7096, 0.307, 0.9503], ["O", 0.4029, 0.4688, 0.8832], ["Al", 0.4322, 0.484, 0.7727], ["Al", 0.5455, 0.1722, 0.8713], ["O", 0.7523, 0.7991, 0.9188], ["O", 0.2935, 0.9161, 0.5592], ["O", 0.3719, 0.8385, 0.6439], ["O", 0.0443, 0.7295, 0.9535], ["Al", 0.331, 0.177, 0.4967], ["Al", 0.6034, 0.3272, 0.8099], ["O", 0.1195, 0.6155, 0.4423], ["O", 0.6874, 0.6384, 0.8796], ["Al", 0.9216, 0.5578, 0.752], ["O", 0.4806, 0.411, 0.8142], ["O", 0.0704, 0.2269, 0.7972], ["O", 0.2583, 0.3253, 0.9189], ["Sr", 0.1463, 0.529, 0.8311], ["O", 0.546, 0.6746, 0.6496], ["Sr", 0.4362, 0.0384, 0.6692], ["O", 0.6345, 0.1951, 0.4459], ["O", 0.3521, 0.3054, 0.989], ["Al", 0.6657, 0.17, 0.9498], ["O", 0.2323, 0.8094, 0.698], ["Al", 0.7224, 0.5425, 0.5505], ["O", 0.9404, 0.6991, 0.8866], ["Al", 0.1559, 0.7046, 0.4808], ["O", 0.7437, 0.4663, 0.591], ["O", 0.7444, 0.0424, 0.9472], ["Al", 0.0123, 0.8021, 0.9116], ["Sr", 0.8374, 0.3523, 0.6993], ["O", 0.5451, 0.808, 0.8233], ["Al", 0.9669, 0.8654, 0.4882], ["O", 0.2917, 0.7303, 0.4649], ["O", 0.462, 0.5111, 0.4709], ["O", 0.2802, 0.2859, 0.4707], ["O", 0.5813, 0.1422, 0.6328], ["Sr", 0.9155, 0.3667, 0.8033], ["Al", 0.0206, 0.5523, 0.6485], ["O", 0.551, 0.0365, 0.8596], ["O", 0.145, 0.2141, 0.6291], ["O", 0.1727, 0.3616, 0.5711], ["O", 0.138, 0.8617, 0.8992], ["Sr", 0.6773, 0.6944, 0.7998], ["Al", 0.5068, 0.0636, 0.5231], ["O", 0.4008, 0.1639, 0.539], ["O", 0.1815, 0.5519, 0.8977], ["O", 0.2989, 0.5804, 0.7], ["Al", 0.2708, 0.6934, 0.7841], ["O", 0.5509, 0.5594, 0.7596], ["O", 0.9141, 0.8522, 0.5922], ["Sr", 0.2415, 0.7224, 0.5782], ["O", 0.2937, 0.5538, 0.5997], ["Sr", 0.8959, 0.9864, 0.6592], ["Sr", 0.1773, 0.4013, 0.7143], ["Al", 0.5006, 0.7923, 0.6259], ["Al", 0.2611, 0.236, 0.9591], ["O", 0.0177, 0.637, 0.6089], ["O", 0.5574, 0.1693, 0.9191], ["O", 0.4103, 0.2349, 0.8647], ["Al", 0.1575, 0.8683, 0.7411], ["O", 0.7064, 0.413, 0.7942], ["O", 0.0058, 0.4013, 0.5113], ["O", 0.1602, 0.7082, 0.7528], ["O", 0.5897, 0.903, 0.6361], ["O", 0.6275, 0.279, 0.8544], ["Al", 0.6637, 0.6806, 0.927], ["O", 0.4779, 0.7784, 0.5782], ["Al", 0.3849, 0.9217, 0.759], ["O", 0.9204, 0.7684, 0.519], ["O", 0.9304, 0.4047, 0.9694], ["Sr", 0.3264, 0.1712, 0.7613], ["O", 0.8872, 0.4908, 0.6497], ["O", 0.4766, 0.1693, 0.7151], ["Al", 0.0745, 0.1086, 0.4975], ["Sr", 0.2384, 0.7241, 0.9361], ["O", 0.5692, 0.2318, 0.7764], ["O", 0.3173, 0.5369, 0.9553], ["O", 0.6354, 0.1289, 0.5224], ["O", 0.9732, 0.3562, 0.591], ["Sr", 0.9792, 0.5889, 0.543], ["O", 0.1727, 0.1583, 0.8679], ["O", 0.0334, 0.8809, 0.714], ["Sr", 0.8223, 0.0681, 0.5427], ["O", 0.6983, 0.5573, 0.9496], ["Al", 0.521, 0.2916, 0.7331], ["O", 0.6312, 0.3715, 0.7182], ["O", 0.7863, 0.2871, 0.6377], ["Al", 0.4829, 0.9302, 0.8368], ["Sr", 0.5301, 0.2679, 0.5779], ["O", 0.0319, 0.3693, 0.8583], ["O", 0.0377, 0.1843, 0.5374], ["O", 0.4806, 0.919, 0.5151], ["Sr", 0.7473, 0.6481, 0.6342], ["O", 0.76, 0.0633, 0.6107], ["O", 0.5377, 0.7359, 0.9415], ["O", 0.129, 0.8293, 0.627], ["O", 0.2276, 0.7191, 0.8292], ["Sr", 0.0927, 0.0516, 0.9204], ["O", 0.2348, 0.0252, 0.6547], ["O", 0.9047, 0.773, 0.6609], ["O", 0.8099, 0.7884, 0.8317], ["O", 0.3674, 0.7819, 0.7672], ["O", 0.4028, 0.3723, 0.7436], ["Al", 0.2347, 0.8802, 0.6547], ["Al", 0.0462, 0.3218, 0.5478], ["Al", 0.8142, 0.9162, 0.9397], ["O", 0.7524, 0.1142, 0.6905], ["Sr", 0.4225, 0.6916, 0.8555], ["Sr", 0.2676, 0.4842, 0.4833], ["O", 0.8886, 0.416, 0.4425], ["O", 0.8908, 0.8733, 0.4455], ["O", 0.5154, 0.0183, 0.5749], ["O", 0.7681, 0.6753, 0.5665], ["Al", 0.6206, 0.0157, 0.6086], ["O", 0.379, 0.4353, 0.5354], ["Al", 0.2904, 0.2062, 0.8903], ["O", 0.2021, 0.2063, 0.711], ["O", 0.3055, 0.1226, 0.9307], ["O", 0.16, 0.6319, 0.5214], ["Sr", 0.0579, 0.0862, 0.7494]]}, "structure_after_r2scan": {"lattice_angstrom": [[12.219, 0.0, 0.0], [0.0, 12.219, 0.0], [0.0, 0.0, 36.192]], "sites_fractional": [["In", 0.9787, 0.9926, 0.425], ["In", 0.2053, 0.2176, 0.4225], ["In", 0.9926, 0.5063, 0.4153], ["In", 0.2367, 0.7092, 0.4105], ["In", 0.5178, 0.0658, 0.4244], ["In", 0.7729, 0.2677, 0.4223], ["In", 0.5437, 0.5465, 0.4279], ["In", 0.753, 0.7616, 0.4207], ["As", 0.1241, 0.3735, 0.3798], ["As", 0.364, 0.1345, 0.3793], ["As", 0.1255, 0.8769, 0.3827], ["As", 0.3931, 0.6124, 0.3765], ["As", 0.6314, 0.3886, 0.3838], ["As", 0.8733, 0.1242, 0.38], ["As", 0.6167, 0.8959, 0.3853], ["As", 0.8699, 0.6352, 0.3764], ["In", 0.9996, 0.2486, 0.3377], ["In", 0.25, 0.9968, 0.338], ["In", 0.0044, 0.7563, 0.3376], ["In", 0.2524, 0.4964, 0.3371], ["In", 0.5035, 0.2604, 0.3401], ["In", 0.7463, 0.9996, 0.3384], ["In", 0.5046, 0.7597, 0.339], ["In", 0.7497, 0.5005, 0.3372], ["As", 0.125, 0.125, 0.2954], ["As", 0.375, 0.375, 0.2954], ["As", 0.125, 0.625, 0.2954], ["As", 0.375, 0.875, 0.2954], ["As", 0.625, 0.125, 0.2954], ["As", 0.875, 0.375, 0.2954], ["As", 0.625, 0.625, 0.2954], ["As", 0.875, 0.875, 0.2954], ["In", 0.0, 0.0, 0.2532], ["In", 0.25, 0.25, 0.2532], ["In", 0.0, 0.5, 0.2532], ["In", 0.25, 0.75, 0.2532], ["In", 0.5, 0.0, 0.2532], ["In", 0.75, 0.25, 0.2532], ["In", 0.5, 0.5, 0.2532], ["In", 0.75, 0.75, 0.2532], ["As", 0.125, 0.375, 0.211], ["As", 0.375, 0.125, 0.211], ["As", 0.125, 0.875, 0.211], ["As", 0.375, 0.625, 0.211], ["As", 0.625, 0.375, 0.211], ["As", 0.875, 0.125, 0.211], ["As", 0.625, 0.875, 0.211], ["As", 0.875, 0.625, 0.211], ["In", 0.0, 0.25, 0.1688], ["In", 0.25, 0.0, 0.1688], ["In", 0.0, 0.75, 0.1688], ["In", 0.25, 0.5, 0.1688], ["In", 0.5, 0.25, 0.1688], ["In", 0.75, 0.0, 0.1688], ["In", 0.5, 0.75, 0.1688], ["In", 0.75, 0.5, 0.1688], ["As", 0.125, 0.125, 0.1266], ["As", 0.375, 0.375, 0.1266], ["As", 0.125, 0.625, 0.1266], ["As", 0.375, 0.875, 0.1266], ["As", 0.625, 0.125, 0.1266], ["As", 0.875, 0.375, 0.1266], ["As", 0.625, 0.625, 0.1266], ["As", 0.875, 0.875, 0.1266], ["In", 0.0002, 0.0024, 0.0835], ["In", 0.243, 0.2531, 0.0855], ["In", 0.9933, 0.5098, 0.0828], ["In", 0.2501, 0.7456, 0.0838], ["In", 0.5085, 0.9887, 0.0865], ["In", 0.7514, 0.2506, 0.0834], ["In", 0.5068, 0.4996, 0.0844], ["In", 0.7554, 0.7396, 0.0821], ["As", 0.1311, 0.386, 0.043], ["As", 0.3652, 0.1063, 0.0496], ["As", 0.1111, 0.862, 0.0404], ["As", 0.382, 0.6201, 0.0407], ["As", 0.63, 0.3768, 0.0395], ["As", 0.8823, 0.1336, 0.0397], ["As", 0.6184, 0.8624, 0.0412], ["As", 0.854, 0.6008, 0.0364], ["In", 0.007, 0.2702, 0.9989], ["In", 0.2776, 0.9559, 0.0093], ["In", 0.9584, 0.7522, 0.9997], ["In", 0.2977, 0.4555, 0.0028], ["In", 0.4979, 0.2288, 0.0131], ["In", 0.7409, 0.0042, 0.0067], ["In", 0.4882, 0.75, 0.9944], ["In", 0.7602, 0.4182, 0.9798], ["Sr", 0.991, 0.4854, 0.9104], ["Sr", 0.2124, 0.8948, 0.8357], ["O", 0.3103, 0.5323, 0.7865], ["O", 0.2548, 0.9519, 0.7398], ["O", 0.0133, 0.0817, 0.6833], ["O", 0.2123, 0.0715, 0.5053], ["O", 0.9715, 0.9858, 0.4904], ["O", 0.7731, 0.5083, 0.7319], ["O", 0.8419, 0.8703, 0.9842], ["O", 0.3837, 0.3182, 0.608], ["Al", 0.1898, 0.645, 0.7029], ["O", 0.3868, 0.8532, 0.8689], ["O", 0.9091, 0.6722, 0.7388], ["Al", 0.9938, 0.7462, 0.6185], ["Al", 0.7162, 0.1323, 0.6447], ["Sr", 0.2347, 0.0736, 0.5781], ["O", 0.2387, 0.3279, 0.8317], ["O", 0.6401, 0.6702, 0.4494], ["Al", 0.8738, 0.3747, 0.489], ["Sr", 0.6075, 0.4085, 0.8996], ["O", 0.3597, 0.8548, 0.9737], ["Sr", 0.2919, 0.8953, 0.4888], ["Al", 0.3742, 0.3496, 0.8439], ["Al", 0.2843, 0.4521, 0.9109], ["O", 0.9349, 0.9083, 0.9141], ["Al", 0.1462, 0.1103, 0.6691], ["Al", 0.6528, 0.215, 0.491], ["O", 0.1254, 0.1821, 0.9698], ["Al", 0.9688, 0.7248, 0.6998], ["Al", 0.4336, 0.8737, 0.5598], ["O", 0.1009, 0.8121, 0.4774], ["O", 0.7933, 0.2533, 0.4843], ["O", 0.4857, 0.8959, 0.7243], ["Sr", 0.9795, 0.7354, 0.7991], ["Al", 0.8018, 0.7182, 0.8732], ["Al", 0.6534, 0.4507, 0.7462], ["O", 0.1046, 0.4096, 0.6493], ["O", 0.4315, 0.0651, 0.474], ["Sr", 0.4058, 0.4765, 0.6489], ["O", 0.0597, 0.6114, 0.6838], ["O", 0.0932, 0.888, 0.7815], ["O", 0.9733, 0.4068, 0.7349], ["Al", 0.8302, 0.7747, 0.5532], ["Al", 0.8411, 0.3659, 0.6117], ["Sr", 0.6009, 0.7298, 0.5167], ["O", 0.3981, 0.9664, 0.7978], ["O", 0.9453, 0.5323, 0.7969], ["Al", 0.3077, 0.3978, 0.5771], ["Al", 0.1141, 0.2495, 0.838], ["O", 0.6089, 0.1197, 0.9909], ["O", 0.8126, 0.4774, 0.5141], ["O", 0.578, 0.3152, 0.5124], ["Al", 0.5034, 0.4367, 0.5128], ["Al", 0.1031, 0.3133, 0.6146], ["Sr", 0.4694, 0.9488, 0.9203], ["Sr", 0.6199, 0.0359, 0.7382], ["O", 0.5872, 0.5341, 0.5339], ["Sr", 0.4535, 0.6987, 0.7086], ["O", 0.7344, 0.8676, 0.5384], ["O", 0.0789, 0.1246, 0.4468], ["O", 0.7014, 0.2912, 0.945], ["O", 0.3964, 0.45, 0.8788], ["Al", 0.4192, 0.4574, 0.7682], ["Al", 0.5377, 0.1503, 0.8685], ["O", 0.7504, 0.7825, 0.9164], ["O", 0.2933, 0.8887, 0.5576], ["O", 0.3649, 0.8089, 0.6396], ["O", 0.0438, 0.7167, 0.9521], ["Al", 0.331, 0.153, 0.4961], ["Al", 0.5941, 0.3045, 0.8063], ["O", 0.1179, 0.5974, 0.4411], ["O", 0.6855, 0.6208, 0.8774], ["Al", 0.9082, 0.531, 0.7489], ["O", 0.4693, 0.3852, 0.8097], ["O", 0.0575, 0.2055, 0.7964], ["O", 0.255, 0.3085, 0.917], ["Sr", 0.1345, 0.5058, 0.8295], ["O", 0.538, 0.6417, 0.6485], ["Sr", 0.4326, 0.0045, 0.6675], ["O", 0.6316, 0.1768, 0.4436], ["O", 0.3518, 0.2932, 0.9867], ["Al", 0.6604, 0.1527, 0.9463], ["O", 0.2271, 0.7821, 0.6953], ["Al", 0.7208, 0.5152, 0.5483], ["O", 0.9381, 0.6804, 0.8853], ["Al", 0.1551, 0.6818, 0.4806], ["O", 0.7397, 0.4355, 0.588], ["O", 0.7419, 0.027, 0.9447], ["Al", 0.0104, 0.7848, 0.9095], ["Sr", 0.8267, 0.3224, 0.6972], ["O", 0.5423, 0.7838, 0.8195], ["Al", 0.9631, 0.839, 0.4849], ["O", 0.2904, 0.709, 0.4645], ["O", 0.456, 0.4842, 0.4697], ["O", 0.2831, 0.2633, 0.4702], ["O", 0.5782, 0.109, 0.6315], ["Sr", 0.9038, 0.3423, 0.8023], ["Al", 0.0156, 0.5218, 0.6465], ["O", 0.543, 0.0146, 0.856], ["O", 0.1409, 0.1843, 0.6271], ["O", 0.1697, 0.3317, 0.5694], ["O", 0.136, 0.8439, 0.8968], ["Sr", 0.6753, 0.6598, 0.8016], ["Al", 0.5071, 0.036, 0.522], ["O", 0.4019, 0.1362, 0.538], ["O", 0.1765, 0.5333, 0.8955], ["O", 0.2943, 0.5523, 0.7], ["Al", 0.2581, 0.666, 0.7808], ["O", 0.5362, 0.5356, 0.7543], ["O", 0.9163, 0.8237, 0.5881], ["Sr", 0.2447, 0.6927, 0.5783], ["O", 0.291, 0.5213, 0.5999], ["Sr", 0.8931, 0.9565, 0.6594], ["Sr", 0.1662, 0.3738, 0.7137], ["Al", 0.4945, 0.7593, 0.6243], ["Al", 0.2591, 0.2215, 0.9577], ["O", 0.0142, 0.6067, 0.607], ["O", 0.5517, 0.143, 0.9161], ["O", 0.4024, 0.2139, 0.8625], ["Al", 0.1501, 0.8433, 0.7374], ["O", 0.6933, 0.3954, 0.7904], ["O", 0.0066, 0.3755, 0.5092], ["O", 0.1498, 0.6831, 0.7494], ["O", 0.5855, 0.8689, 0.6341], ["O", 0.6186, 0.258, 0.851], ["Al", 0.6607, 0.6652, 0.9248], ["O", 0.4761, 0.7476, 0.5761], ["Al", 0.3784, 0.8924, 0.7565], ["O", 0.9163, 0.7417, 0.5154], ["O", 0.9244, 0.3869, 0.9676], ["Sr", 0.3232, 0.1416, 0.7577], ["O", 0.882, 0.4607, 0.6475], ["O", 0.4723, 0.1405, 0.7117], ["Al", 0.073, 0.0905, 0.4954], ["Sr", 0.2383, 0.7096, 0.9334], ["O", 0.5658, 0.2078, 0.7725], ["O", 0.3179, 0.5213, 0.9519], ["O", 0.6367, 0.1003, 0.5195], ["O", 0.9694, 0.3281, 0.5893], ["Sr", 0.9781, 0.5634, 0.5419], ["O", 0.1652, 0.1393, 0.8669], ["O", 0.0258, 0.8522, 0.7104], ["Sr", 0.8212, 0.0382, 0.5426], ["O", 0.6928, 0.5399, 0.9466], ["Al", 0.5148, 0.2642, 0.7292], ["O", 0.6208, 0.3485, 0.7137], ["O", 0.7793, 0.2568, 0.6346], ["Al", 0.4787, 0.9052, 0.8335], ["Sr", 0.5309, 0.2399, 0.5778], ["O", 0.0232, 0.3495, 0.857], ["O", 0.0263, 0.1577, 0.5353], ["O", 0.4788, 0.8923, 0.5133], ["Sr", 0.7402, 0.617, 0.633], ["O", 0.7572, 0.0301, 0.6097], ["O", 0.5394, 0.7274, 0.9411], ["O", 0.1251, 0.7994, 0.6248], ["O", 0.2129, 0.6946, 0.8254], ["Sr", 0.0891, 0.034, 0.9196], ["O", 0.2313, 0.997, 0.6523], ["O", 0.8994, 0.7424, 0.6576], ["O", 0.8072, 0.7661, 0.829], ["O", 0.3587, 0.7535, 0.7662], ["O", 0.3951, 0.344, 0.7394], ["Al", 0.2302, 0.8517, 0.6521], ["Al", 0.042, 0.2945, 0.5463], ["Al", 0.8119, 0.9005, 0.9373], ["O", 0.7488, 0.0882, 0.6894], ["Sr", 0.4102, 0.6668, 0.8477], ["Sr", 0.2624, 0.4589, 0.4841], ["O", 0.8863, 0.3976, 0.4407], ["O", 0.8857, 0.8497, 0.4427], ["O", 0.5163, 0.9884, 0.573], ["O", 0.767, 0.6473, 0.5647], ["Al", 0.618, 0.983, 0.6077], ["O", 0.3769, 0.4089, 0.5349], ["Al", 0.2836, 0.187, 0.889], ["O", 0.1962, 0.1794, 0.7092], ["O", 0.2991, 0.1054, 0.9298], ["O", 0.1591, 0.608, 0.5208], ["Sr", 0.0529, 0.0647, 0.7478]]}, "definitions": "The barrier for holes is the channel's valence edge less the insulator's, and that for electrons is the insulator's conduction edge less the channel's. By our own rule, the glass's valence edge passes over one filled level for every 20 anions, which in oxides usually puts it 0.2 to 0.7 eV under the highest, and with nitrogen can put it further. Its conduction edge passes over up to as many empty levels that are spread over fewer than ten atoms.", "run_times": ["r²SCAN and HSE06 on the channel's crystal in our DFT code (8 atoms): 52 s on 16 vCPUs (AMD EPYC).", "melt, quench and vibrations of the glass with PET-MAD, 6 runs (115 atoms): 1,566 to 2,793 s each on 4 vCPUs (AMD EPYC).", "r²SCAN relaxation of the glass in our DFT code, 6 runs (115 atoms): 110 to 306 s each on 16 vCPUs (AMD EPYC, Intel Xeon).", "levels of the glass in our DFT code, once with HSE06 and twice with dielectric-dependent PBE0, 6 runs (115 atoms): 234 to 694 s each on 16 vCPUs (AMD EPYC, Intel Xeon).", "melt and quench of the insulator on the channel with PET-MAD, 10 runs (268 atoms): 600 to 1,744 s each on 16 vCPUs (AMD EPYC, Intel Xeon).", "r²SCAN relaxation of the stack in our DFT code, 10 runs (268 atoms): 335 to 1,149 s each on 16 vCPUs (AMD EPYC, Intel Xeon)."]}